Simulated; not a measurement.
{"material": "amorphous SiO₂/largely crystalline HfO₂ with an oxide layer of 75% La and 25% Ba", "family": "dipole layers between amorphous silica and largely crystalline hafnia", "design": {"dopant": "La", "codopant": "Ba", "share": 25}, "added_cations_1e14_per_cm2": {"Ba": 1.81, "La": 5.44}, "method": "Learned potentials made this structure. NEP89 quenched the two films, and PET-MAD relaxed them, and then, with every mass set to 25 u, melted the middle of the stack at 5000 K, held it at 3200 K for 4.5 ps, cooled it to 1400 K in 9 ps and then to 100 K, and relaxed it. r²SCAN at 500 eV (PAW, Γ point, dipole correction) then relaxed it for up to 12 steps, towards 0.12 eV/Å. Atoms tagged 0 stayed where the potentials put them, and those tagged 2 moved as one body. The undoped stacks' and crystalline oxides' values were calculated beforehand in the DFT code, with the same PAW files. A threshold shift is the vacuum step of a blank, which is the same stack with a layer of HfO₂, less this stack's.", "check_against_measurements": "This method missed its check: for six elements, differences between mean shifts were 0.32 V off, where 0.25 was allowed and predicting no change gives 0.44. That supports a large change's direction, and not its size. The other quantities are unchecked. No measured shift was compared for Ba.", "limits": "There is no silicon channel, gate metal or fixed charge, and the layer was put at the interface by hand. The potentials have no explicit long-range electrostatics. PET-MAD's energies favour large dipoles more than r²SCAN's do, so it probably exaggerates differences between layers. The slab's free faces can set its gap. The melt's height is fixed by an assumed volume for each oxide, which the added thickness mostly repeats.", "note": "This is one small glass. Its step scatters from glass to glass by 0.6 to 1.2 V, depending on the layer, so only the mean of many is a prediction. A state's shares are as the DFT code divides it among the atoms, and another division would give other shares.", "zero_of_the_shifts": "The blank only adds HfO₂ to HfO₂, which should shift nothing, yet its vacuum step lies 0.26 ± 0.05 V from that of the stack with no layer, for an unknown cause. So the zero of these shifts is unsure by about that much, and those from the blank were mostly more negative than the measured ones.", "threshold_shift_of_all_cells_V": {"mean": -0.888, "standard_error": 0.074, "cells": 128, "mean_from_the_stack_with_no_layer": -0.624}, "r2SCAN": {"vacuum_step_hafnia_less_silica_eV": -0.265, "slab_gap_eV": 3.207, "highest_filled_state_shares": {"O": 0.77, "Si": 0.0, "Hf": 0.01, "La": 0.17, "Ba": 0.06}, "lowest_empty_state_shares": {"O": 0.06, "Si": 0.0, "Hf": 0.0, "La": 0.93, "Ba": 0.0}, "threshold_shift_V": -1.025, "largest_force_left_eV_per_angstrom": 0.074, "dopants": {"Ba": {"effective_coordination_number": 4.63, "oxygen_bond_angstrom": 2.665, "share_of_its_oxygens_on_Si": 0.73, "share_of_its_oxygens_on_Hf": 0.18}, "La": {"effective_coordination_number": 5.06, "oxygen_bond_angstrom": 2.359, "share_of_its_oxygens_on_Si": 0.45, "share_of_its_oxygens_on_Hf": 0.66}}, "Si_O_Si_bridges": 42, "oxygens_on_one_Si": 13, "O_O_bonds": 0}, "structure_from_the_learned_potentials": {"cell_angstrom": [10.5, 10.5, 29.0], "elements": "O O O Si O Si Si Si Si O O O Si O O Si O O Si O Si O O Si O Si O Si O Si O O O O O Si O O Si O Si O O O O O O Si O O O O O O O Si O Si Si Si Si O Si O O O O O Si O O O O Hf O Hf Hf O O O O O O O O O Hf Hf O O O Hf O Hf O O O O Hf O Hf O O O Hf O Hf Hf O O O O Hf Hf Hf O Hf Hf O Hf O O O Hf Hf Hf O O O Hf O Hf O O O O O O O O Hf O O O La Ba O La O O La Ba O O O O O O O La O La La", "tags": "1010011110010111110000110000100011111101010100100001000111101011010101002212212212222111212111222221221121112122122111121111221212211121211112221111111111111111111", "positions_angstrom": [[4.96, 4.276, 16.044], [8.64, 5.703, 7.323], [1.93, 9.727, 8.968], [5.654, 4.928, 6.514], [6.681, 10.021, 8.623], [5.856, 0.878, 8.91], [9.735, 4.112, 10.49], [6.872, 7.988, 11.049], [1.734, 3.415, 9.239], [6.353, 4.644, 7.96], [8.553, 8.902, 7.205], [1.167, 0.092, 13.679], [1.719, 0.686, 8.304], [7.3, 1.766, 12.662], [0.022, 5.492, 10.914], [9.573, 8.806, 10.888], [4.453, 0.425, 9.572], [0.335, 9.18, 11.798], [2.967, 1.622, 5.735], [2.766, 3.223, 5.424], [8.082, 9.222, 8.703], [2.188, 3.916, 7.793], [9.992, 7.706, 9.787], [1.706, 9.432, 12.698], [8.873, 7.211, 5.176], [7.969, 4.474, 8.17], [9.904, 9.843, 5.164], [2.728, 4.519, 6.378], [9.72, 3.071, 11.665], [0.227, 0.651, 5.705], [0.451, 7.987, 6.546], [4.494, 1.259, 5.242], [5.57, 8.658, 15.138], [9.063, 9.956, 9.807], [8.27, 4.478, 9.756], [2.741, 8.334, 9.192], [1.73, 1.775, 9.503], [3.15, 6.261, 15.301], [8.563, 2.838, 5.782], [2.926, 9.93, 11.717], [8.208, 5.837, 5.753], [6.504, 1.862, 10.054], [2.876, 1.287, 7.329], [4.852, 0.871, 11.982], [8.455, 3.114, 7.396], [5.592, 3.574, 5.648], [2.709, 4.064, 10.341], [9.53, 8.482, 5.992], [0.432, 0.506, 7.321], [6.58, 5.996, 5.705], [1.726, 0.815, 5.043], [6.2, 6.576, 11.47], [4.114, 5.325, 6.639], [0.811, 6.047, 8.332], [7.326, 1.817, 5.367], [0.6, 6.562, 9.851], [5.898, 9.234, 11.414], [4.461, 9.941, 10.949], [2.231, 7.522, 15.056], [1.43, 6.865, 7.08], [6.06, 1.953, 11.684], [1.761, 5.754, 5.929], [5.371, 2.976, 16.838], [0.127, 3.626, 9.237], [8.563, 4.352, 5.097], [7.408, 7.899, 9.48], [5.712, 1.647, 7.481], [4.139, 8.526, 9.923], [5.797, 2.002, 5.91], [2.337, 8.189, 13.538], [2.737, 7.598, 7.71], [9.898, 2.016, 5.401], [8.109, 3.116, 22.143], [9.583, 10.115, 23.528], [0.6, 7.348, 15.236], [9.584, 3.115, 23.528], [1.745, 8.365, 22.425], [6.742, 8.36, 20.308], [0.379, 4.863, 23.896], [2.858, 6.615, 22.14], [6.719, 9.888, 18.237], [5.58, 6.617, 21.946], [8.438, 1.366, 23.956], [3.186, 4.865, 23.954], [8.107, 6.618, 22.144], [1.108, 4.887, 20.234], [5.265, 3.102, 19.884], [2.834, 8.443, 18.47], [0.378, 8.366, 23.899], [4.208, 8.445, 20.032], [5.578, 10.115, 21.947], [5.424, 10.134, 19.797], [4.26, 4.841, 19.716], [0.334, 6.757, 19.864], [0.332, 3.114, 21.94], [5.627, 1.364, 23.903], [2.861, 3.115, 22.14], [8.438, 8.367, 23.957], [4.332, 3.114, 23.53], [1.586, 8.358, 20.254], [6.996, 1.366, 22.432], [3.185, 1.366, 23.953], [1.245, 6.986, 18.023], [6.44, 3.361, 18.087], [6.997, 4.866, 22.43], [4.149, 1.376, 20.0], [5.295, 6.668, 19.771], [0.051, 10.143, 19.849], [0.329, 10.114, 21.941], [6.807, 4.849, 20.262], [0.33, 6.616, 21.941], [8.439, 4.868, 23.956], [8.058, 8.368, 18.524], [6.994, 8.366, 22.433], [1.748, 4.863, 22.425], [1.524, 1.32, 20.278], [10.043, 6.256, 16.624], [2.694, 1.275, 18.489], [4.018, 10.142, 18.093], [4.329, 10.114, 23.531], [1.366, 2.842, 18.207], [6.0, 1.66, 16.206], [9.153, 3.533, 18.689], [7.769, 4.95, 18.354], [1.746, 1.365, 22.424], [9.583, 6.616, 23.528], [9.488, 8.372, 20.032], [5.627, 4.864, 23.901], [8.957, 8.007, 16.68], [4.33, 6.614, 23.53], [5.582, 3.114, 21.946], [0.765, 2.649, 16.03], [8.33, 5.211, 16.41], [1.423, 10.094, 18.312], [3.185, 8.365, 23.952], [4.039, 6.906, 18.088], [0.378, 1.366, 23.896], [6.668, 1.406, 20.205], [9.316, 6.244, 18.65], [9.508, 1.331, 19.957], [0.198, 3.0, 19.833], [2.857, 10.115, 22.141], [8.107, 10.116, 22.144], [5.626, 8.365, 23.906], [4.535, 10.28, 15.647], [2.57, 2.251, 12.326], [2.23, 1.309, 16.334], [5.0, 5.04, 10.369], [8.319, 8.344, 11.824], [0.75, 2.825, 14.099], [0.244, 9.689, 16.207], [6.02, 6.36, 14.902], [9.366, 10.016, 18.137], [2.552, 8.718, 16.181], [5.302, 3.43, 11.798], [2.0, 7.279, 10.239], [4.11, 2.724, 17.885], [9.669, 1.441, 15.964], [6.699, 6.722, 18.269], [8.035, 1.393, 18.022], [0.774, 4.653, 16.4], [2.96, 5.025, 17.4], [9.441, 1.59, 13.325]]}, "structure_after_r2SCAN": {"cell_angstrom": [10.5, 10.5, 29.0], "elements": "O O O Si O Si Si Si Si O O O Si O O Si O O Si O Si O O Si O Si O Si O Si O O O O O Si O O Si O Si O O O O O O Si O O O O O O O Si O Si Si Si Si O Si O O O O O Si O O O O Hf O Hf Hf O O O O O O O O O Hf Hf O O O Hf O Hf O O O O Hf O Hf O O O Hf O Hf Hf O O O O Hf Hf Hf O Hf Hf O Hf O O O Hf Hf Hf O O O Hf O Hf O O O O O O O O Hf O O O La Ba O La O O La Ba O O O O O O O La O La La", "tags": "1010011110010111110000110000100011111101010100100001000111101011010101002212212212222111212111222221221121112122122111121111221212211121211112221111111111111111111", "positions_angstrom": [[5.17, 4.296, 15.652], [8.64, 5.703, 7.323], [1.931, 9.726, 8.947], [5.654, 4.928, 6.514], [6.681, 10.021, 8.623], [5.891, 0.893, 8.901], [9.724, 4.169, 10.489], [6.909, 8.025, 11.056], [1.734, 3.424, 9.243], [6.353, 4.644, 7.96], [8.553, 8.902, 7.205], [1.211, 0.066, 13.59], [1.719, 0.686, 8.304], [7.309, 1.82, 12.661], [0.02, 5.541, 10.916], [9.607, 8.834, 10.836], [4.474, 0.478, 9.544], [0.4, 9.206, 11.683], [2.967, 1.622, 5.735], [2.766, 3.223, 5.424], [8.082, 9.222, 8.703], [2.188, 3.916, 7.793], [10.012, 7.734, 9.73], [1.777, 9.481, 12.546], [8.873, 7.211, 5.176], [7.969, 4.474, 8.17], [9.904, 9.843, 5.164], [2.728, 4.519, 6.378], [9.62, 3.145, 11.654], [0.227, 0.651, 5.705], [0.451, 7.987, 6.546], [4.494, 1.259, 5.242], [5.962, 8.788, 14.784], [9.072, 9.978, 9.772], [8.272, 4.531, 9.741], [2.754, 8.348, 9.181], [1.72, 1.786, 9.492], [3.396, 6.3, 14.944], [8.563, 2.838, 5.782], [2.941, 10.081, 11.573], [8.208, 5.837, 5.753], [6.573, 1.854, 10.032], [2.876, 1.287, 7.329], [4.926, 0.888, 11.97], [8.455, 3.114, 7.396], [5.592, 3.574, 5.648], [2.719, 4.094, 10.323], [9.53, 8.482, 5.992], [0.432, 0.506, 7.321], [6.58, 5.996, 5.705], [1.726, 0.815, 5.043], [6.242, 6.632, 11.53], [4.114, 5.325, 6.639], [0.811, 6.047, 8.332], [7.326, 1.817, 5.367], [0.612, 6.584, 9.842], [5.93, 9.278, 11.359], [4.495, 9.994, 10.901], [2.468, 7.563, 14.751], [1.43, 6.865, 7.08], [6.112, 1.988, 11.642], [1.761, 5.754, 5.929], [5.609, 3.036, 16.494], [0.134, 3.654, 9.26], [8.563, 4.352, 5.097], [7.422, 7.9, 9.482], [5.712, 1.647, 7.481], [4.159, 8.558, 9.892], [5.797, 2.002, 5.91], [2.547, 8.234, 13.24], [2.737, 7.598, 7.71], [9.898, 2.016, 5.401], [8.338, 3.202, 21.8], [9.812, 10.201, 23.184], [0.84, 7.403, 14.922], [9.813, 3.202, 23.184], [1.974, 8.451, 22.081], [6.981, 8.42, 19.964], [0.607, 4.95, 23.552], [3.087, 6.701, 21.796], [6.947, 9.948, 17.916], [5.808, 6.703, 21.603], [8.666, 1.453, 23.613], [3.415, 4.952, 23.611], [8.336, 6.705, 21.8], [1.339, 4.973, 19.893], [5.502, 3.176, 19.544], [3.084, 8.518, 18.129], [0.607, 8.452, 23.555], [4.45, 8.52, 19.69], [5.807, 10.202, 21.603], [5.647, 10.21, 19.453], [4.507, 4.916, 19.377], [0.576, 6.846, 19.526], [0.561, 3.201, 21.596], [5.856, 1.451, 23.56], [3.09, 3.202, 21.796], [8.667, 8.454, 23.613], [4.561, 3.2, 23.186], [1.831, 8.442, 19.912], [7.225, 1.453, 22.088], [3.414, 1.452, 23.61], [1.471, 7.085, 17.673], [6.677, 3.458, 17.721], [7.226, 4.952, 22.086], [4.378, 1.455, 19.672], [5.542, 6.742, 19.422], [0.291, 10.219, 19.516], [0.558, 10.2, 21.597], [7.05, 4.937, 19.915], [0.559, 6.702, 21.598], [8.668, 4.954, 23.612], [8.294, 8.438, 18.205], [7.223, 8.453, 22.09], [1.976, 4.95, 22.081], [1.764, 1.404, 19.934], [10.287, 6.322, 16.313], [2.944, 1.347, 18.154], [4.257, 10.222, 17.756], [4.558, 10.201, 23.187], [1.648, 2.953, 17.901], [6.237, 1.707, 15.894], [9.418, 3.608, 18.338], [8.02, 5.018, 18.026], [1.975, 1.452, 22.08], [9.812, 6.702, 23.184], [9.729, 8.442, 19.716], [5.856, 4.951, 23.557], [9.184, 8.063, 16.354], [4.559, 6.7, 23.187], [5.811, 3.201, 21.602], [0.937, 2.726, 15.822], [8.582, 5.263, 16.08], [1.669, 10.173, 17.976], [3.414, 8.452, 23.609], [4.283, 6.973, 17.748], [0.607, 1.452, 23.552], [6.897, 1.498, 19.857], [9.549, 6.313, 18.339], [9.758, 1.412, 19.635], [0.447, 3.085, 19.506], [3.086, 10.202, 21.797], [8.335, 10.203, 21.8], [5.855, 8.452, 23.562], [4.818, 10.336, 15.255], [2.727, 2.35, 12.357], [2.441, 1.426, 15.998], [4.964, 5.151, 10.41], [8.37, 8.38, 11.798], [0.835, 2.888, 13.894], [0.467, 9.723, 15.922], [6.372, 6.444, 14.75], [9.589, 10.073, 17.835], [2.821, 8.761, 15.856], [5.336, 3.453, 11.705], [2.02, 7.291, 10.222], [4.36, 2.797, 17.552], [9.844, 1.512, 15.752], [6.935, 6.786, 17.902], [8.252, 1.458, 17.745], [1.022, 4.74, 16.085], [3.21, 5.076, 17.068], [9.474, 1.627, 13.275]]}, "run_times": ["melt and quench of 2 cells with the learned potential PET-MAD, 64 runs (163 atoms): 2,052 to 6,384 s each on 4 vCPUs (AMD EPYC, Intel Xeon).", "r²SCAN relaxation, 128 runs (163 atoms): 150 to 1,364 s each on 16 vCPUs (AMD EPYC, Intel Xeon).", "HSE06 single point, 4 runs (163 atoms): 572 to 714 s each on 16 vCPUs (AMD EPYC)."]}